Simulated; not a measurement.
{"formula": "BeZnGe2As4", "space_group": "I-42m", "property": "point defect", "of": {"defect": "Al on Ge's site"}, "method": {"name": "HSE06 supercell at one k-point, with the atoms held where r²SCAN left them after a search in PBEsol, and corrected for its size", "program": "VASP 6.6.1, with our DFT code for the band gap and the permittivities, and pydefect 0.10.1 for the correction", "known_error": "Only two deep acceptors' levels were checked, which were 0.06 and 0.13 eV deeper than measured; those tests had no host whose gap r²SCAN closes."}, "notes": ["Charges from +1 to −1 were calculated, in a supercell of 48 atoms whose images lie 10.3 Å apart. There, at one mean-value k-point, away from Γ, VASP relaxed eight defect structures with PBEsol, and then, with r²SCAN, the best at each charge that the defect held. A relaxation stops, often at its first step in the second functional, once it is predicted to gain under 4 meV more in the first or 8 meV in the second, and that gain is counted. One that runs out of steps may have up to 50 meV left. The size correction (after Kumagai and Oba) uses a static permittivity of 12.9 to 13.2 by axis, from our DFT code's perturbation theory with r²SCAN. That functional gives this crystal a direct gap of only 0.35 eV, so the permittivity is a rough one, from a coarse k-mesh that avoids the points of high symmetry.", "Only the nearest neighbours are listed, so longer bonds may be left out.", "A shallow level's depth isn't the hybrid's own, since the model takes its mass and permittivity from the study in r²SCAN."], "caution": "Some of these results are doubtful; see the notes after them.", "structure": {"cell": {"a": 5.536, "c": 10.987}, "sites": [["Be", "2a", 0, 0, 0], ["Zn", "2b", 0, 0, 0.5], ["Ge", "4d", 0, 0.5, 0.25], ["As", "8i", 0.2367, 0.2367, 0.1157]], "relaxed_in": "r²SCAN", "starting_structure": "a calculated one from the Alexandria database"}, "values": {"host_band_gap_eV": 0.46, "stable_charges": [0, -1], "transition_levels": [{"charges": "0/-1", "above_valence_band_eV": 0.02, "below_conduction_band_eV": 0.44, "kind": "shallow acceptor"}]}, "ground_state": {"method": "r²SCAN", "program": "our DFT code", "energy_above_hull_meV_per_atom": 15, "magnetic_order": "none"}, "notes_on_the_results": {"notes": ["VASP then ran HSE06 on two of the defect's structures and on the perfect cell, with the atoms held. Those are the states that were stable in r²SCAN or might become so, and the hybrid hasn't tested any other charge. The valence-band top is the perfect cell's highest level, moved by r²SCAN's step from its k-point to the true top, and the gap of 0.5 eV is HSE06's by our DFT code.", "As the Fermi level rises through the gap, the defect's charge goes from 0 to −1. (0/−1) is shallow: no deeper state of its hole was found, and a hydrogen-like model with a calculated band mass of 0.3 free-electron masses binds it by roughly 0.024 eV. No positive state was found to be stable in the gap.", "Counting from the valence-band top, the study from r²SCAN's energies, in the same gap, has (0/−1) shallow, about 0.024 eV from the valence-band top by a hydrogen-like model.", "At a charge of −1, it has 4 As at 2.45 Å, where Ge had 4 As at 2.45 Å.", "In HSE06 some of the charge is in a band at a charge of 0, so that state is left out.", "These further numbers aren't settled. A state at a charge of 0 isn't counted, since some of the charge is in a band. If it is counted, then by HSE06's own states, at 0 and −1, (0/−1) lies 0.13 eV above the valence-band top. The energy of so spread a hole depends on the cell. At its one k-point, the perfect crystal's highest filled level lies 0.21 eV below the valence-band top, and the hole gains up to 0.13 eV by exchange with itself.", "The remaining notes are on the crystal's structure and ground state.", "In r²SCAN, a gap as narrow as this crystal's is often half the real one, or less."]}, "run_times": {"this_property": ["Our DFT code, r²SCAN single point, 2 runs (8 atoms): 6 s (75 k-points) and 9 s (245 k-points) on 4 vCPUs (AMD EPYC).", "Our DFT code, r²SCAN single point with band energies, 4 runs (8 atoms, 147 k-points): from 8 s (bands at 7 k-points) to 17 s (bands at 90 k-points) on 4 vCPUs (AMD EPYC), summing to 41 s.", "Our DFT code, HSE06 single point with band energies, 2 runs (8 atoms, 5×5×5 k-mesh, bands at 3 k-points): 78 to 80 s each on 16 vCPUs (AMD EPYC).", "Our DFT code, r²SCAN DFPT permittivity and Born charges with their ground state (8 atoms, 75 k-points): 11 min on 4 vCPUs (AMD EPYC).", "Our DFT code, r²SCAN DFPT Γ-point phonons with their ground state (8 atoms, 75 k-points): 7.8 min on 16 vCPUs (AMD EPYC).", "pydefect, finite-size charge corrections, 8 runs: 3 to 4 s each on 4 vCPUs (AMD EPYC), summing to 25 s.", "Its runs, timed or not, include those on the perfect crystal, and the semilocal search for the defect's structures."]}}